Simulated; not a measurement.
{"step": "CH3CH2CH2CH3* → CH3CH2CH2CH2* + H*", "face": "IrAl(110)", "about": "Part of a network of reactions for the thermal atomic layer deposition of IrAl on itself. The slab was cut from the crystal at rev-vdW-DF2's lattice (a = 3.006 Å), and is 6.5 Å thick, with its lowest 50% of atoms held and Al and Ir outermost. In rev-vdW-DF2 it had the lowest surface energy, by only 1 to 3%, of 8 endings of 5 low-index faces that aren't polar, each in its smallest cell, at chemical potentials midway between those of the film's equilibria with its two neighbouring solids. In rev-vdW-DF2's tests of this slab with Cl, CO and an adatom, a finer k-mesh than the energies' moved an energy of adsorption by up to 0.04 eV (2.2%), a wider cell (where the site was the same) by 0.02 eV (1.0%), and more held layers by 0.08 eV (4.1%), where the percentages are of those energies' mean size.", "method": "Plane-wave PAW DFT in our DFT code. rev-vdW-DF2 made the structures and vibrations, from starts that learned potentials proposed, and r²SCAN+rVV10, optB88-vdW and RPBE are single points on those structures. optB88-vdW is close kin to rev-vdW-DF2, so their agreement shows little, and RPBE has no dispersion, so it binds large fragments too weakly. A star marks what is adsorbed. Each fragment is alone in its cell on a clean face, where a film that grows is crowded and rough. Energies are electronic, with no zero-point energy unless they say so. The slab is Al32Ir32, with its lowest 32 atoms held, in a cell of 1.02 nm² by 25 Å, with a dipole correction. Its k-mesh is 2×2 shifted for structures and 3×3 for energies, which are extrapolated from a Gaussian smearing of 0.2 eV. Each energy had a search for lower electronic states. rev-vdW-DF2's also tested for a magnet, and the other methods have spin only where it found one. Wavenumbers are with the slab held still, so by the reduced mass the stretch of a bond to one of its atoms is too low, by up to about half where that atom is much the lighter. Reactants and products are each at their lowest found, and apart, from runs that aren't among those timed here. Free molecules and solids were relaxed in rev-vdW-DF2 too, in cells and meshes of their own, and each method has one cutoff for them and the slab. Atoms count as bonded within 1.22 times the sum of their covalent radii plus 0.1 Å, and hollows of different stacking aren't told apart.", "search": "The learned potential PET-MAD began 18 scans and 40 guesses with the bonds half made, and refined the lowest, which it also tried at 24 other places. Another learned potential climbed from 32 copies of the lowest tops. DFT tried 3 of the lowest paths, and a lower one may exist. Moves between sites and conformers are taken to be faster than the step. One calculator jumped between all these structures, which is the likely cause of any warning on its trajectory's energy.", "known_errors": ["Against 15 barriers of small molecules on Ru, Rh, Ir and NiAl, derived from measurements (three are those of functionals that match molecular beams, one of them RPBE), the mean absolute error was 0.41 eV (46% of the mean size) in rev-vdW-DF2, 0.50 (55%) in r²SCAN+rVV10, 0.35 (39%) in optB88-vdW and 0.16 (18%) in RPBE. On average rev-vdW-DF2 put the 7 from the gas 0.56 eV (77%) too low, the 5 splittings on the surface 0.29 eV (31%) too low and the 3 recombinations 0.28 eV (22%) too high. In rev-vdW-DF2, 29 differences between them of over 0.2 eV (0.87 on average) were 58% off, and 86% had the right sign. So rev-vdW-DF2 missed our pass mark (0.2 eV and 25%, with differences under 50% off and 85% right in sign). RPBE met it. Trends between faces are barely tested. No measured case had a halogen, a precursor or a large ligand, or was on Mo or a silicide.", "A random 162 steps were searched again on PET-MAD alone, about three times as hard and from another seed. In rev-vdW-DF2 its top was over 0.1 eV lower (about 14% of a typical barrier) in 24, and that much higher in 11. Only 10 of the lower ones were converged saddles that lead to the products, and those were at most 0.5 eV lower.", "As a test of the program alone, VASP made r²SCAN+rVV10 single points on the same structures for 1099 steps of smaller fragments without spin. Its barriers differed from our DFT code's by a mean 0.004 eV (0.6% of their mean size), and by at most 0.03."], "outcome": "The top is a saddle that was converged on DFT's forces, with a negative curvature along its mode. DFT relaxations from its two sides gave the structures before and after it. Those could stop at 0.05 eV/Å, so either may be a shelf and no true minimum.", "top_above_the_reactants_eV": {"rev-vdW-DF2": 0.63, "r²SCAN+rVV10": 0.53, "optB88-vdW": 0.76, "RPBE": 0.85, "range": "0.32 eV, 46% of their mean size (0.23 eV without RPBE)"}, "top_above_the_free_molecule_eV": {"rev-vdW-DF2": 0.2, "r²SCAN+rVV10": 0.03, "optB88-vdW": 0.26, "RPBE": 1.13, "range": "1.10 eV, 272% of their mean size (0.23 eV without RPBE)", "signs": "too near zero to tell"}, "reaction_energy_eV": {"rev-vdW-DF2": -0.12, "r²SCAN+rVV10": -0.22, "optB88-vdW": -0.01, "RPBE": 0.19, "range": "0.41 eV, 304% of their mean size (0.21 eV without RPBE)", "signs": "differ, but only by RPBE's"}, "rates": {"about": "By transition-state theory, at kT/h over the highest in free energy of the top and the two sides, with no tunnelling, diffusion or count of equivalent paths. Where two fragments meet, a constant is per site, and is to be multiplied by both coverages. The adsorbate's atoms vibrate harmonically on a rigid slab, with imaginary modes and those under 50 cm⁻¹ raised to that, which understates the entropy of what is loosely bound.", "°C": [200, 300, 400], "forward": {"rev-vdW-DF2_zero_point_change_to_the_top_eV": -0.11, "rev-vdW-DF2_prefactor_over_the_top_at_300_°C_per_s": "6.4e+11", "log10_rate_constant_per_s": {"rev-vdW-DF2": [6.3, 7.2, 7.9], "r²SCAN+rVV10": [7.3, 8.1, 8.7], "optB88-vdW": [4.9, 6.1, 7.0], "RPBE": [3.9, 5.3, 6.3], "range": [3.4, 2.8, 2.4], "range_without_RPBE": [2.4, 2.0, 1.7]}}, "backward": {"rev-vdW-DF2_zero_point_change_to_the_top_eV": 0.02, "rev-vdW-DF2_prefactor_over_the_top_at_300_°C_per_s": "5.2e+12", "log10_rate_constant_per_s": {"rev-vdW-DF2": [4.5, 5.9, 7.0], "r²SCAN+rVV10": [4.5, 5.9, 7.0], "optB88-vdW": [4.3, 5.8, 6.8], "RPBE": [5.4, 6.7, 7.6], "range": [1.1, 0.9, 0.8], "range_without_RPBE": [0.2, 0.1, 0.2]}}, "from_the_gas": {"about": "Of an ideal gas that is trapped at every collision, and then either leaves or takes this step, on 15 sites a nm².", "collisions_per_site_and_s_at_10_Pa": [11000.0, 9600.0, 8900.0], "log10_chance_per_collision": {"rev-vdW-DF2": [-5.1, -4.8, -4.6], "r²SCAN+rVV10": [-3.2, -3.3, -3.2], "optB88-vdW": [-5.8, -5.3, -5.0], "RPBE": [-15.0, -12.9, -11.5], "range": [11.8, 9.6, 8.3], "range_without_RPBE": [2.6, 2.0, 1.8]}}}, "in_rev-vdW-DF2": {"apart": {"CH3CH2CH2CH3*": "no bond to the slab", "CH3CH2CH2CH2*": "C to 1 Ir", "H*": "H to 1 Ir"}, "along_the_path": {"before": {"eV_against_the_top_on_the_structures_mesh": -0.65, "parting_C1–H3_Å": 1.11, "bonded": "no bond to the slab"}, "top": {"eV_against_the_top_on_the_structures_mesh": 0.0, "parting_C1–H3_Å": 1.53, "bonded": "C to 1 Ir; H to 1 Ir"}, "after": {"eV_against_the_top_on_the_structures_mesh": -0.38, "parting_C1–H3_Å": 2.33, "bonded": "C to 1 Ir; H to 1 Ir"}}, "at_the_top": {"bonds_to_the_slab_Å": {"C1–Ir(s)": [2.39], "H3–Ir(s)": [1.63]}, "own_bonds_Å": {"C1–C5": 1.53, "C5–C8": 1.52, "C8–C11": 1.52}, "bader_charge_e": -0.04, "bader_charges_e": {"C1": -0.11, "C5": 0.05, "C8": 0.03, "C11": 0.03}, "work_function_eV": {"clean": 5.22, "with_it": 4.45}, "d_band_centre_of_the_bonded_atoms_when_clean_eV": -1.69, "largest_move_of_a_slab_atom_Å": 0.17, "wavenumbers_cm-1": "759i 43 56 90 109 155 219 250 260 344 425 479 719 774 839 878 978 1009 1042 1054 1142 1166 1201 1240 1276 1337 1353 1364 1418 1422 1444 1446 2073 2521 2888 2915 2929 2937 2970 2991 3007 3024", "structure_Å": "C1 0.00 0.00 2.29; H2 0.41 0.96 2.62; H3 -0.97 0.68 1.33; H4 0.82 -0.73 2.29; C5 -1.13 -0.48 3.21; H6 -0.75 -0.38 4.25; H7 -2.01 0.19 3.14; C8 -1.57 -1.92 3.00; H9 -1.88 -2.05 1.92; H10 -0.70 -2.60 3.13; C11 -2.73 -2.35 3.89; H12 -3.04 -3.38 3.66; H13 -3.60 -1.69 3.73; H14 -2.46 -2.30 4.95; Ir(s) -0.31 0.16 -0.07"}}, "notes": ["In RPBE the reactant lies above the free molecule at this structure, so that method's rates here mean little.", "No barrier was sought between the gas and its adsorbed state."], "run_times": ["a search for a fragment's poses with the learned potential PET-MAD (78 atoms): 647 s on 16 vCPUs (Intel Xeon).", "a search for a step's saddles with the learned potential PET-MAD (78 atoms): 375 s on 16 vCPUs (Intel Xeon).", "rev-vdW-DF2 search for a saddle and its ends in our DFT code, with the learned potential PET-MAD choosing the steps (78 atoms): 1,538 s on 16 vCPUs (Intel Xeon).", "rev-vdW-DF2 relaxation of a slab in our DFT code (64 atoms): 18 s on 16 vCPUs (AMD EPYC).", "rev-vdW-DF2 single point on a slab in our DFT code, with a search for lower electronic states, 3 runs (64 to 78 atoms): 13 to 192 s each on 16 vCPUs (AMD EPYC).", "r²SCAN+rVV10 single point on a slab in our DFT code, with a search for lower electronic states, 2 runs (64 to 78 atoms): 79 to 97 s each on 16 vCPUs (AMD EPYC).", "optB88-vdW single point on a slab in our DFT code, with a search for lower electronic states, 2 runs (64 to 78 atoms): 30 to 36 s each on 16 vCPUs (AMD EPYC).", "RPBE single point on a slab in our DFT code, with a search for lower electronic states, 2 runs (64 to 78 atoms): 19 to 31 s each on 16 vCPUs (AMD EPYC).", "searches for saddles and their ends with a learned potential, and not DFT (78 atoms): 23 s on one shared H100.", "rev-vdW-DF2 force constants of an adsorbate by finite differences in our DFT code, 3 runs (78 atoms): 250 to 362 s each on 16 vCPUs (AMD EPYC)."]}